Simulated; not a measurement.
{"formula": "AgInAl4Se8", "space_group": "C2", "property": "infrared spectrum", "method": {"name": "r²SCAN+rVV10, from the harmonic vibrations at Γ and the Born charges, with the response to a field in r²SCAN", "program": "dft", "known_error": "In our tests of r²SCAN on 200 measured infrared and Raman lines of 41 crystals, half of the frequencies were within 1.6% and nine in ten within 7%, soft ones worst, but no intensity was compared with a measurement."}, "notes": ["By symmetry, the optical modes are 18A + 21B, seen in both Raman and infrared spectra.", "Only a few kinds of bond are examined in naming a mode's motion, so it may also stretch others.", "The lines are at their harmonic, transverse frequencies. Stability away from Γ wasn't calculated. Intensities are areas, averaged over directions and for a mole of the formula as it's written. A relative one has the largest as 100. Brackets give the direction of the field that is absorbed. Only the main shares of the kinetic energy are given.", "The remaining notes are on the crystal's structure and ground state.", "r²SCAN+rVV10 puts Cu's and Ag's filled d levels too high, so such a compound's gap is typically 0.6 to 1.1 eV too narrow, and can close."], "values": {"infrared_active_lines": 39, "strongest_line_cm-1": 294, "its_intensity_km_per_mol": 782, "total_intensity_km_per_mol": 4066, "highest_polar_longitudinal_frequency_cm-1": 419, "lines": [{"frequency_cm-1": 42, "symmetry": "B (⊥ b)", "relative_intensity": 0, "raman_active": true, "kinetic_energy": "Ag 49%, Se 40%"}, {"frequency_cm-1": 43, "symmetry": "A (∥ b)", "relative_intensity": 0, "raman_active": true, "kinetic_energy": "Se 47%, Ag 27%, In 19%"}, {"frequency_cm-1": 46, "symmetry": "B (⊥ b)", "relative_intensity": 0, "raman_active": true, "kinetic_energy": "Ag 55%, Se 36%"}, {"frequency_cm-1": 61, "symmetry": "A (∥ b)", "relative_intensity": 0, "raman_active": true, "kinetic_energy": "Se 83%"}, {"frequency_cm-1": 66, "symmetry": "B (⊥ b)", "relative_intensity": 2, "raman_active": true, "kinetic_energy": "Se 64%, In 25%"}, {"frequency_cm-1": 71, "symmetry": "B (⊥ b)", "relative_intensity": 2, "raman_active": true, "kinetic_energy": "Se 57%, In 35%"}, {"frequency_cm-1": 76, "symmetry": "A (∥ b)", "relative_intensity": 0, "raman_active": true, "kinetic_energy": "Se 71%"}, {"frequency_cm-1": 77, "symmetry": "B (⊥ b)", "relative_intensity": 1, "raman_active": true, "kinetic_energy": "Se 75%, Al 16%"}, {"frequency_cm-1": 82, "symmetry": "A (∥ b)", "relative_intensity": 0, "raman_active": true, "kinetic_energy": "Se 59%, Ag 17%, In 15%"}, {"frequency_cm-1": 94, "symmetry": "A (∥ b)", "relative_intensity": 0, "raman_active": true, "kinetic_energy": "Se 65%, In 18%"}, {"frequency_cm-1": 107, "symmetry": "B (⊥ b)", "relative_intensity": 0, "raman_active": true, "kinetic_energy": "Se 81%, Al 15%"}, {"frequency_cm-1": 118, "symmetry": "B (⊥ b)", "relative_intensity": 0, "raman_active": true, "kinetic_energy": "Se 80%, Al 16%"}, {"frequency_cm-1": 123, "symmetry": "B (⊥ b)", "relative_intensity": 0, "raman_active": true, "kinetic_energy": "Se 79%, Al 15%"}, {"frequency_cm-1": 130, "symmetry": "A (∥ b)", "relative_intensity": 4, "raman_active": true, "kinetic_energy": "Se 87%"}, {"frequency_cm-1": 135, "symmetry": "A (∥ b)", "relative_intensity": 0, "raman_active": true, "kinetic_energy": "Se 99%"}, {"frequency_cm-1": 137, "symmetry": "B (⊥ b)", "relative_intensity": 0, "raman_active": true, "kinetic_energy": "Se 83%"}, {"frequency_cm-1": 154, "symmetry": "B (⊥ b)", "relative_intensity": 1, "raman_active": true, "kinetic_energy": "Se 67%, Ag 29%"}, {"frequency_cm-1": 157, "symmetry": "B (⊥ b)", "relative_intensity": 2, "raman_active": true, "kinetic_energy": "Se 68%, Ag 27%"}, {"frequency_cm-1": 158, "symmetry": "A (∥ b)", "relative_intensity": 0, "raman_active": true, "kinetic_energy": "Se 81%"}, {"frequency_cm-1": 175, "symmetry": "A (∥ b)", "relative_intensity": 2, "raman_active": true, "kinetic_energy": "Se 91%"}, {"frequency_cm-1": 186, "symmetry": "A (∥ b)", "relative_intensity": 0, "raman_active": true, "kinetic_energy": "Se 98%"}, {"frequency_cm-1": 190, "symmetry": "B (⊥ b)", "relative_intensity": 4, "raman_active": true, "kinetic_energy": "Se 83%"}, {"frequency_cm-1": 201, "symmetry": "B (⊥ b)", "relative_intensity": 15, "raman_active": true, "kinetic_energy": "Se 67%, In 32%"}, {"frequency_cm-1": 202, "symmetry": "A (∥ b)", "relative_intensity": 4, "raman_active": true, "kinetic_energy": "Se 93%"}, {"frequency_cm-1": 205, "symmetry": "B (⊥ b)", "relative_intensity": 15, "raman_active": true, "kinetic_energy": "Se 64%, In 35%"}, {"frequency_cm-1": 209, "symmetry": "A (∥ b)", "relative_intensity": 8, "raman_active": true, "kinetic_energy": "Se 87%"}, {"frequency_cm-1": 214, "symmetry": "A (∥ b)", "relative_intensity": 6, "raman_active": true, "kinetic_energy": "Se 83%, In 16%"}, {"frequency_cm-1": 285, "symmetry": "B (⊥ b)", "relative_intensity": 31, "raman_active": true, "kinetic_energy": "Al 74%, Se 26%", "motion": "stretches Al–Se"}, {"frequency_cm-1": 294, "symmetry": "A (∥ b)", "relative_intensity": 100, "raman_active": true, "kinetic_energy": "Al 77%, Se 22%", "motion": "stretches Al–Se"}, {"frequency_cm-1": 299, "symmetry": "B (⊥ b)", "relative_intensity": 26, "raman_active": true, "kinetic_energy": "Al 82%, Se 17%", "motion": "stretches Al–Se"}, {"frequency_cm-1": 319, "symmetry": "B (⊥ b)", "relative_intensity": 49, "raman_active": true, "kinetic_energy": "Al 88%", "motion": "stretches Al–Se"}, {"frequency_cm-1": 349, "symmetry": "A (∥ b)", "relative_intensity": 9, "raman_active": true, "kinetic_energy": "Al 77%, Se 23%", "motion": "stretches Al–Se"}, {"frequency_cm-1": 363, "symmetry": "B (⊥ b)", "relative_intensity": 69, "raman_active": true, "kinetic_energy": "Al 81%, Se 19%", "motion": "stretches Al–Se"}, {"frequency_cm-1": 371, "symmetry": "B (⊥ b)", "relative_intensity": 40, "raman_active": true, "kinetic_energy": "Al 78%, Se 22%", "motion": "stretches Al–Se"}, {"frequency_cm-1": 374, "symmetry": "A (∥ b)", "relative_intensity": 39, "raman_active": true, "kinetic_energy": "Al 82%, Se 17%", "motion": "stretches Al–Se"}, {"frequency_cm-1": 391, "symmetry": "A (∥ b)", "relative_intensity": 6, "raman_active": true, "kinetic_energy": "Al 86%", "motion": "stretches Al–Se"}, {"frequency_cm-1": 393, "symmetry": "B (⊥ b)", "relative_intensity": 31, "raman_active": true, "kinetic_energy": "Al 83%, Se 17%", "motion": "stretches Al–Se"}, {"frequency_cm-1": 400, "symmetry": "A (∥ b)", "relative_intensity": 1, "raman_active": true, "kinetic_energy": "Al 87%", "motion": "stretches Al–Se"}, {"frequency_cm-1": 402, "symmetry": "B (⊥ b)", "relative_intensity": 48, "raman_active": true, "kinetic_energy": "Al 87%", "motion": "stretches Al–Se"}]}, "structure": {"cell": {"a": 8.102, "b": 10.757, "c": 8.107, "beta": 90.42}, "sites": [["Ag", "2a", 0, 0, 0], ["In", "2b", 0, 0.5121, 0.5], ["Al", "2a", 0, 0.5201, 0], ["Al", "2b", 0, 0.9911, 0.5], ["Al", "4c", 0.2419, 0.7567, 0.243], ["Se", "4c", -0.0013, 0.3735, 0.7663], ["Se", "4c", 0.0105, 0.863, 0.734], ["Se", "4c", 0.227, 0.1411, 0.4978], ["Se", "4c", 0.2393, 0.6441, 0.9938]], "relaxed_in": "r²SCAN+rVV10", "starting_structure": "a calculated one from the Materials Project"}, "ground_state": {"method": "r²SCAN+rVV10", "program": "dft", "energy_above_hull_meV_per_atom": 1, "magnetic_order": "none"}, "notes_on_the_results": {"notes": ["The Born charges, as means over directions and each element's atoms, are 0.98 for Ag, 2.87 for In, 2.52 for Al and −1.74 for Se. A line's dipole needn't follow from the mean Born charges, since their principal values run from −2.48 to −0.82 for Se."]}, "run_times": {"this_property": ["r²SCAN+rVV10 finite-difference Γ-point phonons with their ground state (14 atoms, 60 k-points): 2.5 min on 16 vCPUs (AMD EPYC).", "r²SCAN DFPT permittivity and Born charges with their ground state (14 atoms, 60 k-points, further k-points of its own for the field's response): 61 s on 16 vCPUs (AMD EPYC).", "Together these used 56 vCPU-minutes."]}}